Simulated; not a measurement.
{"formula": "BaDy2PdO5", "space_group": "P4/mbm", "property": "surface energy and band edges", "of": {"face": "(0 0 1)", "terminations": ["half a plane of O, with Dy2O at 1.41 Å beneath it as cut", "half a plane of O, with BaPd at 1.52 Å beneath it as cut"]}, "method": {"name": "r²SCAN on a slab, with HSE06 for the band edges that are marked so", "program": "our DFT code", "known_error": "In our tests on ten faces, ionisation energies were on average 0.4 eV off in HSE06 and 0.8 in r²SCAN, and up to 1.1 and 1.7 too low (MgO), and seven faces' affinities 0.3 and 0.4 eV off on average, and up to 0.9 and 1.2; the surface energy is untested."}, "notes": ["The band edges are the crystal's own, and leave out the face's states in the gap, which either side may hold.", "The cut leaves half of one plane on each side, and a face that ends in a whole plane can have very different values.", "The slab's two sides differ, so its energy and stress are their means, and any pair of numbers is in the order of the terminations.", "The band edges leave out the 4f levels of Dy, which may really lie in the gap and set the ionisation energy or the affinity.", "The slab is bare and stoichiometric. A learned potential (PET-OMat) chose its cut and starting positions, from which r²SCAN relaxed it, with its middle held. A reconstruction may have been missed.", "The remaining notes are on the crystal's structure and ground state.", "Dy is calculated as trivalent, with its 4f electrons held in the core, so their moment and levels are left out. Its PAW file is pslibrary's, regenerated with an added f projector that was set by agreement with VASP.", "The gap in r²SCAN is usually too narrow, but the 4f levels that are left out, above all Pr's and Tb's, can really lie inside a wide gap, and make the real one narrower still."], "values": {"mean_surface_energy_J_per_m2": 1.61, "ionisation_energy_eV": [6.22, 5.66], "electron_affinity_eV": [3.71, 3.15], "ionisation_energy_hse06_eV": [7.01, 6.37], "electron_affinity_hse06_eV": [3.12, 2.48], "empty_surface_states_below_conduction_bottom_eV": 1.31, "mean_tensile_surface_stress_averaged_over_directions_N_per_m": -0.7, "outer_atoms_move_out_from_slab_middle_A": [{"O": -0.33}, {"O": -0.33}]}, "structure": {"cell": {"a": 6.512, "c": 5.855}, "sites": [["Ba", "2a", 0, 0, 0], ["Dy", "4h", 0.1731, 0.6731, 0.5], ["Pd", "2d", 0, 0.5, 0], ["O", "2b", 0, 0, 0.5], ["O", "8k", 0.3591, 0.8591, 0.259]], "relaxed_in": "r²SCAN", "starting_structure": "a measured one from the Crystallography Open Database", "slab": {"atoms": 54, "thickness_A": 17.6, "surface_cell": {"a": 6.51, "b": 6.51, "gamma": 90.0}}}, "ground_state": {"method": "r²SCAN", "program": "our DFT code", "energy_above_hull_meV_per_atom": 0, "magnetic_order_without_4f_moments": "none"}, "notes_on_the_results": {"notes": ["The cut breaks 14.1 Ba–O (2.93 Å), 14.1 Dy–O (2.22 to 2.49 Å) and 4.7 Pd–O (2.00 Å) bonds per nm², for the two new faces together."]}, "run_times": {"this_property": ["The learned potential PET-OMat, first guess at the structure, which DFT may not use (18 atoms): 10 s on 4 vCPUs (AMD EPYC).", "The learned potential PET-OMat, screening and relaxations of candidate slabs, 3 runs (at most 128 atoms): from 85 s (1 face) to 6.6 min (12 faces) on 16 vCPUs (AMD EPYC), summing to 11 min.", "Our DFT code, r²SCAN relaxation in a fixed cell (54 atoms, 6 k-points, cell with vacuum, 7 steps): 1.9 min on 4 vCPUs (AMD EPYC).", "Our DFT code, r²SCAN relaxation in a fixed cell, 2 runs (6 k-points, cell with vacuum): 75 s (90 atoms, 5 steps) and 1.9 min (72 atoms, 8 steps) on 16 vCPUs (AMD EPYC).", "Our DFT code, r²SCAN single point, 5 runs: from 10 s (18 atoms, 72 k-points) to 3.2 min (90 atoms, 12 k-points, cell with vacuum) on 4 vCPUs, summing to 8.7 min.", "Our DFT code, r²SCAN single point with band energies (90 atoms, 12 k-points, bands at 16 k-points, cell with vacuum): 2.5 min on 16 vCPUs (AMD EPYC).", "Our DFT code, r²SCAN single point with band energies (18 atoms, 36 k-points, bands at 1 k-point): 6 s on 4 vCPUs (AMD EPYC 9R45).", "Our DFT code, HSE06 single point with band energies (18 atoms, 36 k-points, bands at 6 k-points): 2.2 min on 16 vCPUs (AMD EPYC).", "Our DFT code, r²SCAN single point, 4 runs: from 14 s (18 atoms, 150 k-points) to 44 s (54 atoms, 4 k-points, cell with vacuum) on 4 vCPUs (AMD EPYC), summing to 2.0 min.", "Our DFT code, r²SCAN single point, 5 runs (cell with vacuum): from 22 s (72 atoms, 4 k-points) to 57 s (108 atoms, 8 k-points) on 16 vCPUs (AMD EPYC), summing to 2.9 min.", "Our DFT code, HSE06 single point, 2 runs (cell with vacuum): 10 min (36 atoms, 9 k-points) and 88 min (54 atoms, 4 k-points) on 16 vCPUs (AMD EPYC).", "Our DFT code, HSE06 single point (72 atoms, 4 k-points, cell with vacuum): 31 min on 32 vCPUs (AMD EPYC).", "Our DFT code, r²SCAN relaxation in a fixed cell, 3 runs (cell with vacuum, 8 steps): from 32 s (36 atoms, 9 k-points) to 1.8 min (108 atoms, 6 k-points) on 16 vCPUs (AMD EPYC), summing to 3.6 min.", "Our DFT code, r²SCAN single point with band energies, 2 runs (cell with vacuum): 63 s (54 atoms, 25 k-points, bands at 16 k-points) and 2.7 min (108 atoms, 8 k-points, bands at 14 k-points) on 16 vCPUs (AMD EPYC).", "Together these used 51 vCPU-hours.", "These runs were for 3 cuts of its faces together."]}}